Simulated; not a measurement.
{"series": "Wet etching of Si(CH₃)₂–O in the ring Si(CH₃)₂O(SiH₂O)₂, with 3 further water molecules", "what_changes": "the etchant", "about": "These values are gathered from the members' own records, and the series may have further members that aren't given here. A pair of members is compared in the methods that have both. The methods disagree on it if two put it in opposite orders, each by more than any stated margin, and it's otherwise too close to tell if one is within that margin. Signs are counted likewise. A percentage is null where the mean size is within the margin. Agreement between methods doesn't show that they're right.", "quantities": [{"quantity": "the free-energy barrier at 25 °C, in kJ/mol, as the largest rise from the separate reactants, their complex or an intermediate", "methods_and_checks": ["Each cluster is a free molecule, whose name gives the bond that breaks after a dash, or as atoms 1 and 2 of its SMILES, and one step's rate isn't a film's etch rate. The functionals' values are def2-TZVPD single points by PySCF 2.15.1, in SMD water unless another continuum is named, on B3LYP-D4's structures, which a learned potential proposed, and with B3LYP-D4's vibrations. Any CCSD(T) is Psi4 1.11's DLPNO, with MP2's correction to the basis limit and ωB97M-V's solvation. The separate reactants are the cluster alone, and the etchant with its waters, each at 1 mol/L but for water, which is pure. Every method's barrier is along the path whose top is the lowest found by ωB97M-V, though it may start from a minimum beside that path, and every method's highest free energy is on that same path, which needn't be the lowest by the other methods. These calculations missed their check against measurements. ωB97M-V's barriers are 13 kJ/mol (17%) off on average for molecules in water, and order 49 of 53 clearly different pairs rightly, but its differences are about as far off as the measured ones are large. Against films' etch rates it's 27 kJ/mol (30%) off for Si, Ge and their compounds, and 44 (54%) too low for metals' oxides. It orders only 24 of 35 clear pairs of films rightly, and wrongly makes nitride faster than silica in dilute HF, and Ge slower than Si in H₂O₂.", {"for": ["OH⁻", "H₃O⁺ (hydrolysis)", "water, helped by H₃PO₄"], "about": "Water's own path also runs in such a bath, so a barrier above water's doesn't mean that this etchant slows the step."}, {"for": ["H₃O⁺ (hydrolysis)"], "about": "H₃O⁺ has to stay beside the bond, and one of its own few waters attacks, so its barrier is probably higher than in a bath. "}, {"for": ["HF with H₃O⁺"], "about": "The etchant's parts start together, and the cost of bringing them together from a dilute bath is left out."}], "members": [{"member": "water", "note": "Direct.", "ωB97M-V": 131.5, "PBE0-D3(BJ)": 130.7, "r²SCAN-D4": 120.6, "LC-ωPBE-D3(BJ)": 133.0, "ωB97M-V in C-PCM": 142.5}, {"member": "OH⁻", "note": "Associative.", "ωB97M-V": 58.6, "PBE0-D3(BJ)": 64.7, "r²SCAN-D4": 56.4, "LC-ωPBE-D3(BJ)": 66.0, "ωB97M-V in C-PCM": 59.2}, {"member": "H₃O⁺ (hydrolysis)", "note": "Direct.", "PBE0-D3(BJ)": 102.6, "r²SCAN-D4": 99.3, "LC-ωPBE-D3(BJ)": 103.5, "ωB97M-V in C-PCM": 101.0}, {"member": "HF", "note": "Associative.", "ωB97M-V": 91.1, "PBE0-D3(BJ)": 92.1, "r²SCAN-D4": 84.4, "LC-ωPBE-D3(BJ)": 92.3, "ωB97M-V in C-PCM": 103.4}, {"member": "F⁻", "note": "Associative.", "ωB97M-V": 64.2, "PBE0-D3(BJ)": 71.1, "r²SCAN-D4": 62.9, "LC-ωPBE-D3(BJ)": 74.7, "ωB97M-V in C-PCM": 62.4}, {"member": "HF₂⁻", "note": "Associative.", "ωB97M-V": 96.8, "PBE0-D3(BJ)": 101.7, "r²SCAN-D4": 94.1, "LC-ωPBE-D3(BJ)": 103.8, "ωB97M-V in C-PCM": 98.2}, {"member": "HF with H₃O⁺", "note": "Direct. Its zero leaves out the coming together of HF and H₃O⁺ from a dilute bath, whose free energy is +21 kJ/mol by ωB97M-V at 1 mol/L, from three waters round each.", "ωB97M-V": 83.9, "PBE0-D3(BJ)": 88.3, "r²SCAN-D4": 83.5, "LC-ωPBE-D3(BJ)": 87.6, "ωB97M-V in C-PCM": 96.9}, {"member": "H₃PO₄", "note": "Direct.", "ωB97M-V": 98.5, "PBE0-D3(BJ)": 98.2, "r²SCAN-D4": 93.2, "LC-ωPBE-D3(BJ)": 94.2, "ωB97M-V in C-PCM": 110.2}, {"member": "water, helped by H₃PO₄", "note": "Direct.", "ωB97M-V": 93.2, "PBE0-D3(BJ)": 93.1, "r²SCAN-D4": 90.2, "LC-ωPBE-D3(BJ)": 90.1, "ωB97M-V in C-PCM": 99.1}]}, {"quantity": "the path's highest free energy above the separate reactants at 25 °C, in kJ/mol", "methods_and_checks": ["Each cluster is a free molecule, whose name gives the bond that breaks after a dash, or as atoms 1 and 2 of its SMILES, and one step's rate isn't a film's etch rate. The functionals' values are def2-TZVPD single points by PySCF 2.15.1, in SMD water unless another continuum is named, on B3LYP-D4's structures, which a learned potential proposed, and with B3LYP-D4's vibrations. Any CCSD(T) is Psi4 1.11's DLPNO, with MP2's correction to the basis limit and ωB97M-V's solvation. The separate reactants are the cluster alone, and the etchant with its waters, each at 1 mol/L but for water, which is pure. Every method's barrier is along the path whose top is the lowest found by ωB97M-V, though it may start from a minimum beside that path, and every method's highest free energy is on that same path, which needn't be the lowest by the other methods. These calculations missed their check against measurements. ωB97M-V's barriers are 13 kJ/mol (17%) off on average for molecules in water, and order 49 of 53 clearly different pairs rightly, but its differences are about as far off as the measured ones are large. Against films' etch rates it's 27 kJ/mol (30%) off for Si, Ge and their compounds, and 44 (54%) too low for metals' oxides. It orders only 24 of 35 clear pairs of films rightly, and wrongly makes nitride faster than silica in dilute HF, and Ge slower than Si in H₂O₂.", {"for": ["OH⁻", "H₃O⁺ (hydrolysis)", "water, helped by H₃PO₄"], "about": "Water's own path also runs in such a bath, so a barrier above water's doesn't mean that this etchant slows the step."}, {"for": ["H₃O⁺ (hydrolysis)"], "about": "H₃O⁺ has to stay beside the bond, and one of its own few waters attacks, so its barrier is probably higher than in a bath. "}, {"for": ["HF with H₃O⁺"], "about": "The etchant's parts start together, and the cost of bringing them together from a dilute bath is left out."}], "members": [{"member": "water", "ωB97M-V": 131.5, "PBE0-D3(BJ)": 130.7, "r²SCAN-D4": 120.6, "LC-ωPBE-D3(BJ)": 133.0, "ωB97M-V in C-PCM": 142.5}, {"member": "OH⁻", "ωB97M-V": 58.6, "PBE0-D3(BJ)": 64.7, "r²SCAN-D4": 56.4, "LC-ωPBE-D3(BJ)": 66.0, "ωB97M-V in C-PCM": 59.2}, {"member": "H₃O⁺ (hydrolysis)", "PBE0-D3(BJ)": 102.6, "r²SCAN-D4": 99.3, "LC-ωPBE-D3(BJ)": 103.5, "ωB97M-V in C-PCM": 101.0}, {"member": "HF", "ωB97M-V": 91.1, "PBE0-D3(BJ)": 92.1, "r²SCAN-D4": 84.4, "LC-ωPBE-D3(BJ)": 92.3, "ωB97M-V in C-PCM": 103.4}, {"member": "F⁻", "ωB97M-V": 64.2, "PBE0-D3(BJ)": 71.1, "r²SCAN-D4": 62.9, "LC-ωPBE-D3(BJ)": 74.7, "ωB97M-V in C-PCM": 62.4}, {"member": "HF₂⁻", "ωB97M-V": 96.8, "PBE0-D3(BJ)": 101.7, "r²SCAN-D4": 94.1, "LC-ωPBE-D3(BJ)": 103.8, "ωB97M-V in C-PCM": 98.2}, {"member": "HF with H₃O⁺", "ωB97M-V": 83.9, "PBE0-D3(BJ)": 88.3, "r²SCAN-D4": 83.5, "LC-ωPBE-D3(BJ)": 87.6, "ωB97M-V in C-PCM": 96.9}, {"member": "H₃PO₄", "ωB97M-V": 98.5, "PBE0-D3(BJ)": 98.2, "r²SCAN-D4": 93.2, "LC-ωPBE-D3(BJ)": 94.2, "ωB97M-V in C-PCM": 110.2}, {"member": "water, helped by H₃PO₄", "ωB97M-V": 93.2, "PBE0-D3(BJ)": 93.1, "r²SCAN-D4": 90.2, "LC-ωPBE-D3(BJ)": 90.1, "ωB97M-V in C-PCM": 99.1}]}, {"quantity": "the free energy of the whole reaction with the neutral reagent, between separate molecules with no explicit water at 25 °C, in kJ/mol", "methods_and_checks": ["Each cluster is a free molecule, whose name gives the bond that breaks after a dash, or as atoms 1 and 2 of its SMILES, and one step's rate isn't a film's etch rate. The functionals' values are def2-TZVPD single points by PySCF 2.15.1, in SMD water unless another continuum is named, on B3LYP-D4's structures, which a learned potential proposed, and with B3LYP-D4's vibrations. Any CCSD(T) is Psi4 1.11's DLPNO, with MP2's correction to the basis limit and ωB97M-V's solvation. The separate reactants are the cluster alone, and the etchant with its waters, each at 1 mol/L but for water, which is pure.", "Against eight measured equilibria, ωB97M-V's net reactions are 28 kJ/mol (109%) too favourable for the four in which HF replaces a borate's OH, and 6 (47%) off on average for the rest.", {"for": ["HF"], "about": "Against the NBS tables (Wagman et al., J. Phys. Chem. Ref. Data 11, Suppl. 2, 1982), ωB97M-V in SMD hydrates a lone HF 14 kJ/mol (43%) too weakly, and a water 4 kJ/mol (16%) too strongly, which by itself makes the side with HF too high."}], "members": [{"member": "water", "ωB97M-V": 13.0, "PBE0-D3(BJ)": 10.1, "r²SCAN-D4": 8.2, "LC-ωPBE-D3(BJ)": 14.8, "CCSD(T)": 16.1, "ωB97M-V in C-PCM": 11.7}, {"member": "HF", "ωB97M-V": -23.3, "PBE0-D3(BJ)": -23.0, "r²SCAN-D4": -28.9, "LC-ωPBE-D3(BJ)": -19.4, "CCSD(T)": -20.1, "ωB97M-V in C-PCM": -19.7}, {"member": "H₃PO₄", "ωB97M-V": 3.0, "PBE0-D3(BJ)": -1.9, "r²SCAN-D4": 0.4, "LC-ωPBE-D3(BJ)": -1.1, "CCSD(T)": 5.4, "ωB97M-V in C-PCM": 4.9}], "agreement": {"margin": 4.0, "all methods": {"on_each_member's_sign": {"agree": 2, "disagree": 0, "too_close_to_tell": 1}, "on_each_pair's_order": {"agree": 3, "disagree": 0}}, "PBE0-D3(BJ) against ωB97M-V": {"on_each_member's_sign": {"agree": 2, "disagree": 0, "too_close_to_tell": 1}, "on_each_pair's_order": {"agree": 3, "disagree": 0}, "mean_difference": -2.5, "mean_absolute_difference_as_percent_of_the_mean_size": 20.6, "mean_absolute_difference_in_changes_between_members_as_percent_of_their_mean_size": 14.3}, "r²SCAN-D4 against ωB97M-V": {"on_each_member's_sign": {"agree": 2, "disagree": 0, "too_close_to_tell": 1}, "on_each_pair's_order": {"agree": 3, "disagree": 0}, "mean_difference": -4.33, "mean_absolute_difference_as_percent_of_the_mean_size": 33.1, "mean_absolute_difference_in_changes_between_members_as_percent_of_their_mean_size": 8.3}, "LC-ωPBE-D3(BJ) against ωB97M-V": {"on_each_member's_sign": {"agree": 2, "disagree": 0, "too_close_to_tell": 1}, "on_each_pair's_order": {"agree": 3, "disagree": 0}, "mean_difference": 0.533, "mean_absolute_difference_as_percent_of_the_mean_size": 24.9, "mean_absolute_difference_in_changes_between_members_as_percent_of_their_mean_size": 22.0}, "CCSD(T) against ωB97M-V": {"on_each_member's_sign": {"agree": 2, "disagree": 0, "too_close_to_tell": 1}, "on_each_pair's_order": {"agree": 3, "disagree": 0}, "mean_difference": 2.9, "mean_absolute_difference_as_percent_of_the_mean_size": 22.1, "mean_absolute_difference_in_changes_between_members_as_percent_of_their_mean_size": 2.2}, "ωB97M-V in C-PCM against ωB97M-V": {"on_each_member's_sign": {"agree": 2, "disagree": 0, "too_close_to_tell": 1}, "on_each_pair's_order": {"agree": 3, "disagree": 0}, "mean_difference": 1.4, "mean_absolute_difference_as_percent_of_the_mean_size": 17.3, "mean_absolute_difference_in_changes_between_members_as_percent_of_their_mean_size": 13.5}}}]}